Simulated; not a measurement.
{"subject": "Segregation of Cl in place of Si to the Σ5 (310)[001] symmetric tilt boundary of NiSi2 (fluorite)", "series": ["Guests in place of Si at the Σ5 (310)[001] symmetric tilt boundary of NiSi2 (fluorite), in which the guest changes", "Cl in place of Si at the grain boundaries of NiSi2 (fluorite), in which the boundary changes"], "method": "Plane-wave PAW r²SCAN, at a cutoff of 480 eV, with no spin–orbit coupling, zero-point energy or entropy. The periodic cell has 168 sites and one guest for every 0.92 nm² of the boundary, 10.1 Å from its images. Its size is fixed, and its second boundary, whose atoms are held, is 12.3 Å away. The learned potential PET-MAD proposed forms at the boundary from 91 starts. r²SCAN relaxed 7 of those forms, mostly the likeliest to be lowest. The perfect crystal, in a cell of 96 sites, was searched likewise. Throughout, the perfect crystal included, the guest replaces one Si atom. It may prefer another sort of site, which isn't compared here. A guest beside a vacancy wasn't tried, and a large one may lie lower there. Relaxations ran to 0.015 eV/Å, looser than the program's default, on 4 k-points with a Gaussian smearing of 0.25 eV. Each energy is a single point on 28 k-points, at a smearing of 0.15 eV, with a search for lower electronic states, extrapolated to no smearing. In those the program solves a few k-points and interpolates to the rest, which isn't its default, and the search's trials take a coarser mesh. The other cells' meshes are about as dense. The other methods are such single points on r²SCAN's lowest structures, scaled to their own volume of NiSi2: PBEsol (390 eV, lengths × 1.0007) and RPBE (390 eV, lengths × 1.0174). Neighbours are an element's atoms up to 1.25 times as far as its nearest. A segregation energy is a form's energy less that of the guest's lowest form in the perfect crystal, so a negative one means that the boundary binds it. Whether the guest would dissolve or precipitate isn't tested.", "known_errors": "In our tests on 6 cases in conducting compounds, twice the area moved the lowest segregation energy by 0.03 eV on average (3% of the mean size, and at most 0.05 eV), and the change in the work of separation by 0.02 eV on average (2% of the mean size, and at most 0.03 eV). Harder searches on other potentials found a form over 0.05 eV lower, in the bulk or at the boundary, in 1 of 20 random cases, and on the faces in 1 of 20. The wider cells were of NiAl, RuAl and TiN, the searches were in those, ZrN and TaN, and neither had a silicide or an antisite. ", "lab_check": "Too few measurements could be compared to pass or fail our segregation energies in conducting compounds. Against the only one, a loosely measured free energy in NiAl, r²SCAN bound the guest too strongly, by 438% of the measured size.", "clean_boundary": {"method": "r²SCAN", "crystal": "fluorite", "sigma": 5, "disorientation_deg": 36.87, "energy_J_m2": 0.841, "excess_volume_A": 0.36, "roomiest_hole_radius_A": 2.58, "roomiest_hole_radius_in_the_bulk_A": 2.33, "repeat_in_coincidence_cells": 1, "found_by": "A search of 4,698 trials on interatomic potentials, ranked by the learned PET-MAD, varied the grains' slide, the boundary's number of atoms and its repeat, at the crystal's composition. r²SCAN relaxed the lowest candidates, and this is the lowest of those that ended soundly, or the simplest that ties with it."}, "in_the_perfect_crystal": [{"form": "in place of Si", "r²SCAN": {"site_without_the_guest": {"neighbours": "4 Ni at a mean 2.33 Å and 6 Si at a mean 2.69 Å", "Voronoi_volume_A3": 14.0}, "guest_off_that_site_A": 0.71, "guest_to_neighbours_A": {"Ni": [2.32, 2.32, 2.32], "Si": [2.54, 2.54, 2.54, 3.15, 3.15, 3.15]}, "guest_Voronoi_volume_A3": 15.5, "largest_move_of_the_host_A": 0.18, "guest_Bader_charge_e": -0.62}}], "at_the_boundary": [{"form": "off its site, 1.7 Å from the plane, with one Si site left empty 1.5 Å away", "such_places_per_nm2": 2.18, "r²SCAN": {"site_without_the_guest": {"neighbours": "4 Ni at a mean 2.40 Å and 6 Si at a mean 2.82 Å", "Voronoi_volume_A3": 15.8}, "guest_off_that_site_A": 1.53, "guest_to_neighbours_A": {"Si": [2.15], "Ni": [2.18]}, "guest_Voronoi_volume_A3": 19.9, "largest_move_of_the_host_A": 0.56, "guest_Bader_charge_e": -0.75, "segregation_energy_eV": -1.84}}, {"form": "in place of Si, 1.7 Å from the plane", "such_places_per_nm2": 2.18, "r²SCAN": {"site_without_the_guest": {"neighbours": "4 Ni at a mean 2.42 Å and 6 Si at a mean 2.81 Å", "Voronoi_volume_A3": 16.0}, "guest_off_that_site_A": 1.46, "guest_to_neighbours_A": {"Si": [2.16], "Ni": [2.2]}, "guest_Voronoi_volume_A3": 20.0, "largest_move_of_the_host_A": 0.56, "guest_Bader_charge_e": -0.75, "segregation_energy_eV": -1.81}}, {"form": "in place of Si, 0.2 Å from the plane", "such_places_per_nm2": 2.18, "r²SCAN": {"site_without_the_guest": {"Voronoi_volume_A3": 14.8}, "guest_off_that_site_A": 0.97, "guest_to_neighbours_A": {"Ni": [2.26, 2.37, 2.39], "Si": [2.75, 2.88, 2.94, 3.03, 3.18, 3.29, 3.36]}, "guest_Voronoi_volume_A3": 18.1, "largest_move_of_the_host_A": 1.28, "guest_Bader_charge_e": -0.57, "segregation_energy_eV": -1.76}}, {"form": "in place of Si, 0.8 Å from the plane", "such_places_per_nm2": 2.18, "r²SCAN": {"site_without_the_guest": {"neighbours": "3 Ni at a mean 2.33 Å and 6 Si at a mean 2.64 Å", "Voronoi_volume_A3": 14.8}, "guest_off_that_site_A": 0.99, "guest_to_neighbours_A": {"Si": [2.2], "Ni": [2.27, 2.33]}, "guest_Voronoi_volume_A3": 18.5, "largest_move_of_the_host_A": 1.17, "guest_Bader_charge_e": -0.74, "segregation_energy_eV": -1.65}}, {"form": "in place of Si, 0.8 Å from the plane", "such_places_per_nm2": 2.18, "r²SCAN": {"site_without_the_guest": {"neighbours": "3 Ni at a mean 2.33 Å and 6 Si at a mean 2.72 Å", "Voronoi_volume_A3": 16.0}, "guest_off_that_site_A": 1.41, "guest_to_neighbours_A": {"Si": [2.21], "Ni": [2.31, 2.83]}, "guest_Voronoi_volume_A3": 18.7, "largest_move_of_the_host_A": 0.21, "guest_Bader_charge_e": -0.74, "segregation_energy_eV": -1.62}}, {"form": "in place of Si, on the plane (the roomiest site)", "such_places_per_nm2": 2.18, "r²SCAN": {"site_without_the_guest": {"neighbours": "1 Ni at a mean 2.19 Å and 4 Si at a mean 2.41 Å", "Voronoi_volume_A3": 16.1}, "guest_off_that_site_A": 0.79, "guest_to_neighbours_A": {"Si": [2.27, 2.28], "Ni": [2.31]}, "guest_Voronoi_volume_A3": 18.3, "largest_move_of_the_host_A": 0.23, "guest_Bader_charge_e": -0.85, "segregation_energy_eV": -1.34}}, {"form": "in place of Si, 3.6 Å from the plane (the tightest site)", "such_places_per_nm2": 2.18, "r²SCAN": {"site_without_the_guest": {"neighbours": "4 Ni at a mean 2.30 Å and 6 Si at a mean 2.69 Å", "Voronoi_volume_A3": 13.7}, "guest_to_neighbours_A": {"Ni": [2.23, 2.35, 2.36, 2.44], "Si": [2.78, 2.78, 2.84, 2.85, 2.85, 2.93]}, "guest_Voronoi_volume_A3": 15.3, "largest_move_of_the_host_A": 0.36, "guest_Bader_charge_e": -0.52, "segregation_energy_eV": 0.25}}], "lowest_form": {"segregation_energy_eV": {"r²SCAN": -1.84, "PBEsol": -1.45, "RPBE": -1.57}, "agreement": "The methods agree on the sign. In r²SCAN, PBEsol and RPBE the boundary binds the guest. They span 0.39 eV, or 21% of the largest."}, "cohesion": {"method": "The cell is parted at the weakest cut that was found for the clean boundary (others may be as weak) by 13 Å of vacuum, with a dipole correction, and relaxed. The change in the work of separation is the guest's energy on the faces less that in its lowest form at the boundary (Rice and Wang's measure), so a positive one strengthens it and a negative one embrittles it. This is ideal brittle parting, with no plasticity, and it matters only as far as the guest gathers there. r²SCAN relaxed 5 of the potential's forms on the faces.", "lab_check": "Too few measurements could be compared to pass or fail our changes to cohesion in conducting compounds. r²SCAN had the right sign for 0 of 2 guests that mechanical tests find to strengthen NiAl's boundaries, or for 2 of 2 with the guest left where the cut finds it. No other compound was checked.", "doubts": ["Some of these results are doubtful; see the notes after them."], "with_the_guest_in_its_lowest_form_on_or_just_under_either_face": {"form": "0.3 Å beyond the outermost plane of a face that ends in Si, with one Si site left empty 2.1 Å away", "r²SCAN": {"site_without_the_guest": {"neighbours": "3 Si at a mean 2.38 Å and 1 Ni at a mean 2.59 Å"}, "guest_off_that_site_A": 2.13, "guest_to_neighbours_A": {"Si": [2.1]}, "largest_move_of_the_host_A": 0.83, "guest_Bader_charge_e": -0.78, "change_in_work_function_eV": 0.25, "segregation_energy_eV": -4.32}, "change_in_work_of_separation_eV_per_guest": {"r²SCAN": -2.48, "PBEsol": -2.4, "RPBE": -2.34}, "at_this_coverage": {"r²SCAN": {"J_m2": -0.43, "percent_of_the_clean_work": -18.1}}, "agreement": "The methods agree on the sign. In r²SCAN, PBEsol and RPBE it lowers the work of separation of the boundary. They span 0.14 eV, or 6% of the largest."}, "with_the_guest_left_where_that_cut_finds_it": "That cut misses the guest, which stays 1.9 Å under a face.", "notes_on_the_results": {"doubts": ["A form that counts on the faces moves three or more of the host's atoms by over 0.6 Å in this narrow cell, so its energy may depend on the coverage. ", "So its faces are metastable, and the value of a guest that disturbs them is unsure by up to about 0.9 eV."]}}, "structure": {"about": "The lowest form at the boundary, relaxed in r²SCAN, in Å, from the guest outwards. The boundary is normal to z.", "cell": [[5.386, 8.516, 0.0], [-5.386, 8.516, 0.0], [0.0, 0.0, 24.56]], "atoms": "Cl 0.00 0.00 0.00; Si 1.72 -0.12 1.28; Ni 0.04 -1.86 -1.15; Ni -2.61 1.58 0.26; Ni 0.27 0.57 3.01; Si -1.20 2.13 2.04; Si -1.10 -0.95 -2.84; Si -2.60 0.67 -1.75; Si -1.12 -3.00 0.44; Si -1.05 3.04 -0.50; Si 1.57 -1.17 -2.70; Si 1.49 -3.00 0.28; Ni 2.97 1.53 0.28; Si 2.83 0.68 -1.77; Si 1.56 2.24 2.03; Si 1.47 3.17 -0.58; Ni -2.54 -2.14 1.97; Si -1.15 -1.17 3.56; Si -3.79 -0.33 0.96; Ni 2.84 -2.01 1.91; Si -1.09 1.57 -3.51; Ni 0.17 3.89 1.32; Ni 0.11 3.23 -2.56; Si 1.51 -1.21 3.67; Si 1.53 1.66 -3.52; Si -1.36 -3.47 -1.93; Ni 1.81 -3.47 -1.92; Ni 0.31 -0.08 -4.46; Si 4.37 -0.31 0.90; Si -3.87 -1.15 -2.63; Ni 0.20 -4.63 1.35; Si -3.85 2.17 2.03; Si -1.17 1.39 4.56; Si -1.18 -3.75 2.94; Si 1.55 -3.72 2.89; Si 1.54 1.40 4.64; Ni -2.41 -2.59 -3.76; Si 4.39 -0.89 -2.70; Si -3.84 -1.22 3.61; Ni 0.20 -2.88 4.58; Ni 3.12 -2.55 -3.72; Si -3.85 1.68 -3.53; Ni -2.55 3.08 3.77; Si -0.99 -5.43 -0.50; Si 1.46 -5.32 -0.61; Si -1.15 5.12 -1.93; Ni 2.88 3.05 3.77; Si -1.14 5.53 0.43; Ni 1.64 5.10 -1.89; Si -1.20 4.74 2.91; Si -1.04 -1.76 -5.31; Si 4.22 -1.21 3.63; Si 1.52 5.55 0.32; Si 1.54 4.76 2.91; Si 4.31 1.59 -3.52; Si 1.69 -1.74 -5.29; Ni 0.11 -5.24 -2.59; Ni -2.52 -0.35 5.30; Ni 2.88 -0.37 5.34; Si -3.88 1.35 4.52; Si 1.57 4.18 -4.21; Si -1.03 4.17 -4.40; Si 1.63 -4.29 -4.18; Si -1.06 0.81 -6.09; Ni -2.42 2.48 -5.20; Si -1.04 -4.33 -4.39; Si 4.23 1.33 4.53; Si 1.65 0.79 -6.09; Ni 2.96 2.48 -5.20; Si -1.18 -2.00 6.20; Ni 0.13 2.26 6.30; Si -1.13 -6.32 2.06; Si 1.54 -2.03 6.24; Si -3.76 -1.73 -5.33; Ni -5.08 -0.07 -4.45; Si -1.18 3.92 5.44; Si 1.52 3.92 5.43; Ni 0.34 -3.46 -6.06; Ni 0.11 6.98 -0.77; Si -1.20 0.51 7.03; Si -3.73 0.79 -6.08; Si 1.49 0.51 7.01; Si -1.15 -4.58 5.43; Ni 0.17 5.62 4.57; Si 1.52 -4.59 5.43; Ni -2.38 -0.87 -7.00; Si 4.32 0.80 -6.08; Si -3.84 -2.02 6.21; Ni 3.00 -0.87 -7.00; Si -1.05 3.36 -6.88; Si 1.66 3.37 -6.88; Ni 0.33 5.04 -6.10; Ni 0.30 1.67 -7.73; Ni 0.16 -1.15 7.87; Si -3.89 0.50 7.00; Si 4.21 0.50 7.04; Si -1.00 -2.57 -7.78; Si 1.64 -2.57 -7.78; Ni -2.48 -3.72 7.08; Ni 2.89 -3.73 7.10; Ni 0.18 -8.07 2.83; Si -1.04 -5.14 -6.86; Si 1.53 3.11 7.93; Si -1.00 6.77 -5.34; Si -1.03 -0.01 -8.67; Si 1.66 -5.14 -6.87; Si -1.15 3.06 8.13; Si 1.65 0.00 -8.67; Ni 0.14 -6.29 6.24; Si -3.74 -2.57 -7.79; Si -1.17 6.48 6.23; Ni -2.60 1.31 8.62; Ni 2.78 1.31 8.62; Si -1.06 -2.93 8.75; Si 1.54 -2.83 8.77; Si -3.74 0.00 -8.67; Ni 0.31 -1.67 -9.48; Si 4.36 0.00 -8.67; Si 1.52 -5.43 7.91; Si 1.46 -0.34 9.63; Si -1.05 -0.07 9.71; Si -1.06 2.54 -9.40; Ni -2.35 -4.27 -8.55; Ni -2.37 4.25 -8.55; Si -1.14 -5.46 8.11; Si 1.69 2.56 -9.36; Si -1.01 5.94 -7.79; Ni 0.30 -6.84 -7.72; Si -3.71 2.55 -9.36; Si -3.93 -0.34 9.63; Si -1.06 5.58 8.75; Ni 0.37 4.02 9.71; Si 1.54 5.69 8.77; Ni -2.37 0.85 -10.33; Si 4.34 -0.07 9.71; Ni -1.21 2.19 10.41; Ni 0.37 -4.50 9.71; Si 1.68 2.17 10.39; Ni 0.17 7.36 7.87; Ni 3.01 0.85 -10.33; Si -1.04 -3.38 -10.29; Si -2.32 -1.91 10.50; Si 1.68 -3.37 -10.26; Si 3.07 -1.91 10.50; Si -1.05 -5.98 -9.40; Si -3.70 2.17 10.39; Si -0.99 -0.87 -11.34; Ni 0.32 3.45 -10.95; Si 1.64 -0.87 -11.35; Si -1.05 5.14 -10.29; Ni 0.38 0.32 11.57; Si 1.69 5.15 -10.26; Ni 0.31 6.85 -9.48; Si -3.75 -0.88 -11.35; Ni 0.32 -5.07 -10.96; Si 1.63 1.80 -11.84; Si -1.02 1.78 -11.94; Si 4.40 -0.87 -11.34; Ni -1.21 -6.33 10.41; Si -0.96 4.14 11.69; Si -0.96 -4.37 11.69; Ni -2.38 -2.70 -12.02; Si -3.75 1.80 -11.84; Si 1.50 -4.24 11.75; Si 1.50 4.28 11.75; Ni -5.01 0.32 11.57; Ni 3.01 -2.70 -12.02; Si -1.02 -6.73 -11.95"}, "run_times": ["relaxations with the learned potential PET-MAD, which propose the guest's sites, 3 runs (96 to 168 atoms): 62 to 738 s each on 16 vCPUs (AMD EPYC, Intel Xeon).", "r²SCAN relaxation, 15 runs (96 to 168 atoms): 52 to 665 s each on 8 vCPUs (AMD EPYC, Intel Xeon).", "r²SCAN single point, with a search for lower electronic states, in the DFT code, 2 runs (96 atoms): 336 to 416 s each on 8 vCPUs (AMD EPYC).", "PBEsol stresses of the perfect crystal, for its lattice, in the DFT code (3 atoms): 6 s on 16 vCPUs (AMD EPYC).", "PBEsol single point, with a search for lower electronic states, in the DFT code, 2 runs (96 atoms): 213 to 225 s each on 8 vCPUs (AMD EPYC, Intel Xeon).", "RPBE stresses of the perfect crystal, for its lattice, in the DFT code (3 atoms): 6 s on 16 vCPUs (AMD EPYC).", "RPBE single point, with a search for lower electronic states, in the DFT code, 2 runs (96 atoms): 188 to 258 s each on 8 vCPUs (AMD EPYC).", "r²SCAN single point, with a search for lower electronic states, in the DFT code, 2 runs (168 atoms): 38 to 47 s each on one H100.", "r²SCAN single point, with a search for lower electronic states, in the DFT code, 8 runs (168 atoms): 739 to 975 s each on 16 vCPUs (AMD EPYC, Intel Xeon).", "PBEsol single point, with a search for lower electronic states, in the DFT code (168 atoms): 392 s on 16 vCPUs (AMD EPYC).", "PBEsol single point, with a search for lower electronic states, in the DFT code, 3 runs (168 atoms): 27 to 31 s each on one H200.", "RPBE single point, with a search for lower electronic states, in the DFT code (168 atoms): 410 s on 16 vCPUs (AMD EPYC).", "RPBE single point, with a search for lower electronic states, in the DFT code, 2 runs (168 atoms): 25 to 28 s each on one H200.", "r²SCAN relaxation (168 atoms): 20 s on one H200.", "r²SCAN relaxation, 6 runs (168 atoms): 204 to 382 s each on 16 vCPUs (AMD EPYC, Intel Xeon).", "r²SCAN single point, with a search for lower electronic states, in the DFT code, 2 runs (168 atoms): 46 to 51 s each on one H200.", "r²SCAN relaxation, 2 runs (168 atoms): 13 to 14 s each on one H100.", "PBEsol single point, with a search for lower electronic states, in the DFT code (168 atoms): 26 s on one H100.", "RPBE single point, with a search for lower electronic states, in the DFT code, 2 runs (168 atoms): 27 s each on one H100."]}